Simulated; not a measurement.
{"formula": "Y2Pt4SnSi3", "space_group": "P-4m2", "property": "optical response and colour of a metal", "method": {"name": "r²SCAN", "program": "dft", "known_error": "In our tests on 21 metals, its reflectance near 633 nm missed the measured one by 4 percentage points in the median, but by 19 to 28 in copper, TiN and AuAl₂, and in an earlier test by 38 in VN."}, "notes": ["The spectrum is that of independent particles, without local fields or spin–orbit coupling. The free electrons' damping isn't calculated, but taken as 0.1 eV. The transitions between bands are smeared by 0.1 eV, and their lifetimes, which would smooth peaks and dips, are left out.", "A reflectance is a flat surface's at normal incidence, and the colour is that of its mirror reflection in daylight. They and ε are means over polarisations. The film is free-standing and has that mean ε, and the sunlight is AM1.5G. The sphere is far smaller than the wavelength, and a value for a range is a mean over photon energy. The dip is the lowest clear local minimum from 390 to 750 nm, and its place is only rough.", "The lowest plasmon is taken as the first energy at which ε₁ rises through zero with an ε₂ under 2, or under 5 if that zero is sharp. The strongest peak of energy loss can lie far higher. Over 8 eV ε₁ often grazes zero, so the plasmon can be many eV wide, and another zero could have counted. Its energy hasn't been tested against measurement."], "values": {"unscreened_plasma_energy_of_free_electrons_eV": 5.07, "least_unscreened_plasma_energy_over_polarisations_eV": 4.81, "polarisation_of_plasmon_and_onset": "none, as they are those of the mean ε", "lowest_plasmon_eV": 17.28, "interband_onset_eV": null, "reflectance_percent": {"450 nm": 38, "550 nm": 51, "633 nm": 48, "650 nm": 47}, "permittivity_at_633_nm": {"ε1": 3.9, "ε2": 16}, "dip_in_reflectance": {"wavelength_nm": 700, "reflectance_percent": 45}, "interband_ε2": {"0.5 eV": 40, "0.75 eV": 20, "1 eV": 14, "1.25 eV": 15, "1.5 eV": 14, "2 eV": 17, "3 eV": 10, "5 eV": 8.8}, "colour_CIELAB": {"L*": 75, "a*": -1, "b*": 11, "C*": 11}, "sunlight_absorbed_by_an_opaque_piece_percent": 45, "daylight_through_a_10_nm_film_percent": 32, "width_of_hyperbolic_range_eV": 0.0, "absorption_of_a_small_sphere_in_water_um2_per_um3": {"400 to 700 nm": 19, "700 to 1350 nm": 8.7}, "mean_interband_ε2_from_800_to_2500_nm": 18}, "structure": {"cell": {"a": 4.159, "c": 10.524}, "sites": [["Y", "2g", 0, 0.5, 0.2354], ["Pt", "1a", 0, 0, 0], ["Pt", "1b", 0.5, 0.5, 0], ["Pt", "2g", 0, 0.5, 0.6502], ["Sn", "1c", 0.5, 0.5, 0.5], ["Si", "1d", 0, 0, 0.5], ["Si", "2g", 0, 0.5, 0.873]], "relaxed_in": "r²SCAN", "starting_structure": "a calculated one from the Alexandria database"}, "ground_state": {"method": "r²SCAN", "program": "dft", "energy_above_hull_meV_per_atom": 67, "magnetic_order": "none"}, "notes_on_the_results": {"notes": ["The free electrons' plasma energy is 5.07 eV (5.2 across c and 4.8 along c). The mean ε₁ first rises through zero at 1.71 eV, but with an ε₂ of 12 that is too damped to count as a plasmon. The lowest zero that is sharp, or has little loss, is the plasmon at 17.28 eV.", "Up to 8 eV, the mean ε₂ of the transitions between bands has a local peak of 18 at 2.1 eV. It is already over 1 at 0.3 eV, the lowest energy that is looked at, so no onset is given. A clear window, in which it stays under 1 just above the plasmon, is looked for only where the plasmon lies under 5 eV.", "At 633 nm, by axis, ε is 7.4 + 17i across c and −3.2 + 12i along c. Depending on the polarisation, it reflects 47% across c and 52% along c, a contrast of 5 points.", "The absorption of a small sphere of it in water has no strong, clear peak between 0.5 and 5 eV, but rises to 47 μm² per μm³ by 5 eV. The sphere's plasmon needs ε₁ near −3.5 and a small ε₂.", "From 5.04 eV to 6.85 eV, ε₁ is negative for one polarisation and positive for another, and that is the widest of several such stretches. But to count as hyperbolic it has to be larger in size than ε₂ in both, and no such range is 0.05 eV wide. Within that stretch it comes nearest at 5.52 eV, where ε is 1.9 + 7.5i across c and −2.0 + 8.1i along c."]}, "run_times": {"this_property": ["r²SCAN single point with independent-particle optics (10 atoms, 324 k-points, 162-point k-mesh for the optics, 147 bands, k·p interpolation between the k-points): 90 s on 4 vCPUs (AMD EPYC)."]}}